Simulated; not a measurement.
{"material": "amorphous Ga₀.₉Hf₀.₁O₁.₅₅ on InP", "family": "amorphous insulators on silicon, germanium and other cubic channels", "design": {"channel": "InP", "host": "Ga", "guest": "Hf", "share": 0.1, "nitrogen": 0}, "what": "one periodic stack of amorphous Ga₀.₉Hf₀.₁O₁.₅₅ and InP(001), with two interfaces", "formula": "Ga58Hf6In48O111P40", "method": "A stack is periodic, with two abrupt interfaces on InP(001), and has no native oxide, interlayer, hydrogen or fixed charge. Both of the channel's faces end in In. The insulator has just enough extra anions to take the electrons of the faces' cut bonds. The insulator was melted and quenched between the faces by the learned potential PET-MAD, with every mass set to 25 u, under restraints that keep the channel whole, its back bonds free of anions, the anions apart and the film unpolarised. Then r²SCAN relaxed it for up to about eight steps at one k-point, with the channel's inner planes held, and lined up the two sides by the potentials at their atoms. The insulator's edges are medians over 6 cells of the glass alone, which PET-MAD quenched and r²SCAN relaxed. They are from PBE0 with 1/ε∞ of exact exchange, in one snapshot of PET-MAD's zero-point and 300 K vibrations. The channel's edges are HSE06's at r²SCAN's lattice, with the valence edge raised as spin–orbit coupling raises r²SCAN's. The code is our DFT code, but for the channel's lattice and spin–orbit shift and the glass's ε∞, which are VASP's.", "check_against_measurements": {"summary": "This method failed its check, against internal photoemission from one group on 12 channels and photoemission from seven groups on silicon. Between channels, a change in the insulator's conduction edge over the channel's valence edge was 0.68 eV off (root mean square), where 0.5 was allowed and predicting no change gives 0.70. A change of insulator was 0.69 eV off for electrons, against 0.64, and 0.87 for holes, against 0.92. Without silica, both were about twice as far off as predicting no change. Against internal photoemission, the conduction edges of insulators other than silica lay 0.5 eV too low on silicon, on average, and 0.5 eV too high on germanium. Barriers for holes were 0.7 eV too high on average, and Al₂O₃'s and HfO₂'s on silicon 0.9 to 2.3 eV too high. Nine of the alloy channels weren't compared, SiGe among them. The channel's gap, which the barrier for electrons subtracts, is unchecked, as are the density, the permittivity and the bonds.", "properties": {}}, "caveats": ["The potential feels no long-range field, and it sets where the ions near the interface end up, and so the interface's dipole. Melting eight pairs again in r²SCAN moved their mean barriers by up to 0.7 eV, and the standard errors leave that out.", "A stack has a gap if r²SCAN gives it over 0.3 eV at its one k-point. The others are averaged in, and the mean is unsound if they are the majority.", "By our own rule, a cell is partly crystallised if its cations' strongest Bragg peak is over half a perfect crystal's. Glassy ones have 0.15 to 0.4 of it, and some lie between.", "The hybrid's gaps of these glasses can miss those of real films by about 2 eV either way. Silica's is 9.9 eV against a measured 8.9 (Afanas'ev and Stesmans, 2000)."], "this_stack": {"electron_barrier_ev": 0.998, "hole_barrier_ev": 2.544, "r2scan_gap_at_one_k_point_ev": 1.466}, "mean_of_all_stacks": {"electron_barrier_ev": 0.848, "hole_barrier_ev": 2.694, "percent_with_a_gap": 100.0}, "partly_crystallised": false, "strongest_bragg_peak_of_the_cations": 0.249, "mean_atom_of_the_channel_faces": {"bonds_to_insulator_anions": 2.375, "bonds_to_insulator_cations": 0.312, "bonds_along_the_face": 0.0, "share_with_under_four_bonds": 0.0}, "largest_force_left_ev_angstrom": 0.1, "quench_ps": 13.8, "structure_from_learned_potential": {"lattice_angstrom": [[11.81, 0.0, 0.0], [0.0, 11.81, 0.0], [0.0, 0.0, 33.792]], "sites_fractional": [["In", 0.0194, 0.9865, 0.4327], ["In", 0.2335, 0.2373, 0.4422], ["In", 0.0481, 0.5116, 0.4536], ["In", 0.2613, 0.7624, 0.4293], ["In", 0.5023, 0.9969, 0.4384], ["In", 0.7581, 0.2266, 0.4435], ["In", 0.5233, 0.5149, 0.4267], ["In", 0.7496, 0.7575, 0.4387], ["P", 0.1278, 0.3784, 0.3985], ["P", 0.3743, 0.1275, 0.397], ["P", 0.1332, 0.8718, 0.385], ["P", 0.3811, 0.6276, 0.3879], ["P", 0.6364, 0.3616, 0.3952], ["P", 0.8846, 0.1195, 0.395], ["P", 0.626, 0.8752, 0.3919], ["P", 0.8854, 0.6162, 0.403], ["In", 0.0016, 0.2536, 0.3518], ["In", 0.2584, 0.0079, 0.3484], ["In", 0.9922, 0.741, 0.3511], ["In", 0.2491, 0.4979, 0.35], ["In", 0.5001, 0.2503, 0.3511], ["In", 0.7528, 0.0022, 0.3504], ["In", 0.5051, 0.755, 0.3474], ["In", 0.758, 0.4998, 0.3533], ["P", 0.125, 0.125, 0.3058], ["P", 0.375, 0.375, 0.3058], ["P", 0.125, 0.625, 0.3058], ["P", 0.375, 0.875, 0.3058], ["P", 0.625, 0.125, 0.3058], ["P", 0.875, 0.375, 0.3058], ["P", 0.625, 0.625, 0.3058], ["P", 0.875, 0.875, 0.3058], ["In", 0.0, 0.0, 0.2621], ["In", 0.25, 0.25, 0.2621], ["In", 0.0, 0.5, 0.2621], ["In", 0.25, 0.75, 0.2621], ["In", 0.5, 0.0, 0.2621], ["In", 0.75, 0.25, 0.2621], ["In", 0.5, 0.5, 0.2621], ["In", 0.75, 0.75, 0.2621], ["P", 0.125, 0.375, 0.2184], ["P", 0.375, 0.125, 0.2184], ["P", 0.125, 0.875, 0.2184], ["P", 0.375, 0.625, 0.2184], ["P", 0.625, 0.375, 0.2184], ["P", 0.875, 0.125, 0.2184], ["P", 0.625, 0.875, 0.2184], ["P", 0.875, 0.625, 0.2184], ["In", 0.0, 0.25, 0.1747], ["In", 0.25, 0.0, 0.1747], ["In", 0.0, 0.75, 0.1747], ["In", 0.25, 0.5, 0.1747], ["In", 0.5, 0.25, 0.1747], ["In", 0.75, 0.0, 0.1747], ["In", 0.5, 0.75, 0.1747], ["In", 0.75, 0.5, 0.1747], ["P", 0.125, 0.125, 0.1311], ["P", 0.375, 0.375, 0.1311], ["P", 0.125, 0.625, 0.1311], ["P", 0.375, 0.875, 0.1311], ["P", 0.625, 0.125, 0.1311], ["P", 0.875, 0.375, 0.1311], ["P", 0.625, 0.625, 0.1311], ["P", 0.875, 0.875, 0.1311], ["In", 0.9962, 0.006, 0.0884], ["In", 0.2424, 0.2554, 0.0869], ["In", 0.9933, 0.506, 0.0852], ["In", 0.252, 0.7476, 0.0885], ["In", 0.5011, 0.0016, 0.0889], ["In", 0.7471, 0.2509, 0.0874], ["In", 0.4974, 0.5002, 0.0879], ["In", 0.7553, 0.7443, 0.0872], ["P", 0.117, 0.3764, 0.0391], ["P", 0.3744, 0.1286, 0.048], ["P", 0.1301, 0.8825, 0.0494], ["P", 0.3737, 0.6231, 0.0423], ["P", 0.621, 0.3767, 0.0443], ["P", 0.8722, 0.1283, 0.0425], ["P", 0.624, 0.8725, 0.0465], ["P", 0.8834, 0.6392, 0.0398], ["In", 0.9718, 0.2707, 0.9949], ["In", 0.2751, 0.9819, 0.0054], ["In", 0.025, 0.7895, 0.9935], ["In", 0.2217, 0.53, 0.9998], ["In", 0.4853, 0.2581, 0.0026], ["In", 0.7694, 0.9734, 0.0048], ["In", 0.5053, 0.7505, 0.0008], ["In", 0.7413, 0.5132, 0.0028], ["Ga", 0.606, 0.2766, 0.576], ["O", 0.8609, 0.9894, 0.755], ["O", 0.3696, 0.1734, 0.6426], ["Ga", 0.5949, 0.9828, 0.6958], ["O", 0.1098, 0.3257, 0.76], ["Ga", 0.8866, 0.1597, 0.9093], ["Ga", 0.7751, 0.8593, 0.7626], ["Ga", 0.6125, 0.81, 0.8426], ["Ga", 0.8189, 0.5914, 0.7762], ["O", 0.3759, 0.8664, 0.4589], ["Ga", 0.5931, 0.4517, 0.6549], ["O", 0.696, 0.5254, 0.6186], ["O", 0.4715, 0.2005, 0.8195], ["O", 0.5287, 0.9428, 0.8326], ["Ga", 0.1608, 0.249, 0.7127], ["Ga", 0.3896, 0.8858, 0.8506], ["Ga", 0.0333, 0.4263, 0.5563], ["O", 0.5977, 0.1221, 0.7193], ["O", 0.7523, 0.2093, 0.9343], ["O", 0.6779, 0.9869, 0.6476], ["O", 0.5186, 0.5974, 0.9119], ["O", 0.0303, 0.5408, 0.8924], ["O", 0.6761, 0.1541, 0.5977], ["O", 0.3235, 0.3675, 0.813], ["Ga", 0.0592, 0.7185, 0.6264], ["Ga", 0.3811, 0.0294, 0.6336], ["Ga", 0.1561, 0.029, 0.5087], ["O", 0.0681, 0.8624, 0.6117], ["O", 0.7027, 0.3742, 0.5505], ["Hf", 0.3786, 0.399, 0.5268], ["O", 0.8025, 0.1213, 0.5133], ["Ga", 0.6657, 0.5237, 0.5654], ["Ga", 0.9723, 0.9303, 0.5799], ["Ga", 0.2863, 0.6274, 0.7349], ["Ga", 0.2568, 0.5171, 0.5968], ["O", 0.892, 0.5031, 0.5496], ["O", 0.5061, 0.1275, 0.9621], ["O", 0.4367, 0.7473, 0.6127], ["Ga", 0.5805, 0.0926, 0.8348], ["O", 0.7937, 0.677, 0.6782], ["O", 0.105, 0.0271, 0.8855], ["O", 0.6567, 0.8469, 0.722], ["O", 0.9208, 0.6636, 0.6066], ["O", 0.7195, 0.1138, 0.8181], ["O", 0.3487, 0.7209, 0.6952], ["O", 0.8983, 0.833, 0.5445], ["O", 0.5026, 0.7601, 0.5263], ["O", 0.3606, 0.9468, 0.901], ["O", 0.1046, 0.1083, 0.7145], ["Ga", 0.511, 0.6177, 0.5032], ["O", 0.446, 0.956, 0.6801], ["Ga", 0.6655, 0.6449, 0.9214], ["O", 0.277, 0.9109, 0.6342], ["Ga", 0.9293, 0.7253, 0.7016], ["Ga", 0.4291, 0.1021, 0.5376], ["Ga", 0.2735, 0.8435, 0.9316], ["Ga", 0.8368, 0.3704, 0.5229], ["Hf", 0.857, 0.3301, 0.7019], ["O", 0.9438, 0.2892, 0.5542], ["O", 0.6818, 0.9341, 0.5569], ["Hf", 0.0863, 0.463, 0.667], ["Ga", 0.8307, 0.5748, 0.6384], ["O", 0.2284, 0.341, 0.6688], ["Ga", 0.6145, 0.0055, 0.5972], ["O", 0.1166, 0.8949, 0.4845], ["Ga", 0.2126, 0.8384, 0.7782], ["O", 0.8649, 0.2569, 0.7594], ["O", 0.8831, 0.8704, 0.9712], ["O", 0.3691, 0.8466, 0.9771], ["Ga", 0.1241, 0.0617, 0.9358], ["O", 0.2005, 0.6698, 0.6098], ["Hf", 0.1168, 0.0385, 0.8292], ["O", 0.2089, 0.8963, 0.7262], ["O", 0.7281, 0.804, 0.8095], ["Ga", 0.6366, 0.1074, 0.9314], ["O", 0.6787, 0.7835, 0.8938], ["Ga", 0.787, 0.1038, 0.6356], ["O", 0.6882, 0.371, 0.6901], ["Ga", 0.6556, 0.7957, 0.5332], ["O", 0.6687, 0.5948, 0.7518], ["Ga", 0.4978, 0.4488, 0.9311], ["Ga", 0.3891, 0.8745, 0.5127], ["O", 0.6986, 0.8612, 0.4865], ["O", 0.222, 0.1627, 0.8206], ["O", 0.4227, 0.5057, 0.4792], ["O", 0.8581, 0.5629, 0.8263], ["O", 0.1475, 0.911, 0.9584], ["O", 0.0505, 0.3706, 0.8294], ["O", 0.5069, 0.998, 0.5061], ["Ga", 0.3991, 0.2969, 0.8547], ["O", 0.9052, 0.4577, 0.6608], ["O", 0.3537, 0.5136, 0.6413], ["O", 0.5229, 0.5178, 0.546], ["O", 0.2377, 0.7262, 0.9006], ["O", 0.5362, 0.3618, 0.6136], ["Ga", 0.6909, 0.0138, 0.5028], ["O", 0.4051, 0.5227, 0.7407], ["O", 0.265, 0.1011, 0.9569], ["O", 0.9936, 0.1417, 0.9514], ["Ga", 0.4245, 0.6491, 0.6526], ["O", 0.3161, 0.2731, 0.7352], ["O", 0.0748, 0.9142, 0.7861], ["Ga", 0.3803, 0.3211, 0.6309], ["O", 0.869, 0.7283, 0.7523], ["Hf", 0.0327, 0.9719, 0.7312], ["Ga", 0.5767, 0.2703, 0.7103], ["Ga", 0.4133, 0.2801, 0.7764], ["Ga", 0.8926, 0.6121, 0.875], ["O", 0.9104, 0.8497, 0.4541], ["O", 0.8606, 0.0205, 0.89], ["O", 0.397, 0.3707, 0.965], ["Ga", 0.2964, 0.791, 0.596], ["O", 0.4687, 0.3608, 0.6819], ["O", 0.7305, 0.6629, 0.548], ["O", 0.4639, 0.0183, 0.5865], ["O", 0.0396, 0.642, 0.6747], ["O", 0.3153, 0.3685, 0.583], ["Ga", 0.9896, 0.8171, 0.4986], ["O", 0.544, 0.5231, 0.8199], ["Ga", 0.3967, 0.0957, 0.9207], ["O", 0.417, 0.4327, 0.8832], ["Ga", 0.3318, 0.4139, 0.7055], ["Ga", 0.1937, 0.6578, 0.519], ["O", 0.6472, 0.6582, 0.976], ["O", 0.2994, 0.0196, 0.5292], ["Ga", 0.0314, 0.3843, 0.8835], ["O", 0.5432, 0.1111, 0.8883], ["Ga", 0.1805, 0.3027, 0.8066], ["O", 0.8869, 0.0552, 0.5975], ["Ga", 0.8947, 0.6651, 0.5527], ["O", 0.2797, 0.5475, 0.5431], ["O", 0.9145, 0.7515, 0.8963], ["O", 0.3411, 0.23, 0.8985], ["O", 0.1093, 0.6497, 0.9726], ["O", 0.9732, 0.8678, 0.6921], ["Hf", 0.8209, 0.878, 0.9142], ["O", 0.2683, 0.9189, 0.8208], ["O", 0.8339, 0.1863, 0.6753], ["O", 0.7809, 0.5428, 0.9093], ["O", 0.6968, 0.9732, 0.9487], ["Ga", 0.9148, 0.1372, 0.5494], ["O", 0.3097, 0.2861, 0.4936], ["O", 0.0401, 0.0414, 0.5456], ["Ga", 0.2726, 0.3515, 0.927], ["O", 0.8381, 0.3593, 0.471], ["O", 0.0272, 0.3247, 0.6924], ["O", 0.0933, 0.4434, 0.5076], ["O", 0.8933, 0.4719, 0.7498], ["O", 0.8601, 0.3965, 0.9753], ["O", 0.4856, 0.2455, 0.5424], ["O", 0.6355, 0.4087, 0.95], ["O", 0.559, 0.601, 0.6768], ["O", 0.1204, 0.1158, 0.4652], ["O", 0.5478, 0.3449, 0.7589], ["O", 0.2742, 0.79, 0.5408], ["O", 0.4663, 0.7422, 0.8494], ["O", 0.6436, 0.0992, 0.4589], ["O", 0.2432, 0.6917, 0.7798], ["Ga", 0.6601, 0.6883, 0.7065], ["Ga", 0.1457, 0.6161, 0.9193], ["Ga", 0.8443, 0.12, 0.7884], ["O", 0.6192, 0.6293, 0.4631], ["Ga", 0.7791, 0.3777, 0.9277], ["Ga", 0.3114, 0.8703, 0.6871], ["O", 0.9801, 0.1201, 0.8141], ["O", 0.2462, 0.5051, 0.939], ["O", 0.1272, 0.3123, 0.9171], ["O", 0.1024, 0.4621, 0.605], ["Ga", 0.5425, 0.505, 0.767], ["O", 0.2026, 0.5164, 0.7101], ["Ga", 0.4665, 0.5834, 0.8592], ["O", 0.0347, 0.6804, 0.5238], ["O", 0.8932, 0.3144, 0.8934], ["O", 0.1802, 0.6437, 0.465], ["Ga", 0.9679, 0.3653, 0.7807]]}, "structure_after_r2scan": {"lattice_angstrom": [[11.81, 0.0, 0.0], [0.0, 11.81, 0.0], [0.0, 0.0, 33.792]], "sites_fractional": [["In", 0.0147, 0.9844, 0.4305], ["In", 0.2275, 0.2387, 0.4402], ["In", 0.0387, 0.5131, 0.4521], ["In", 0.2575, 0.7592, 0.4273], ["In", 0.4957, 0.9954, 0.4368], ["In", 0.7584, 0.2229, 0.4446], ["In", 0.5203, 0.5108, 0.4256], ["In", 0.7427, 0.7573, 0.4367], ["P", 0.1231, 0.3809, 0.3974], ["P", 0.3706, 0.1289, 0.3963], ["P", 0.1304, 0.8706, 0.3835], ["P", 0.3794, 0.6251, 0.3871], ["P", 0.6352, 0.3578, 0.3955], ["P", 0.8819, 0.1199, 0.3943], ["P", 0.621, 0.8759, 0.3906], ["P", 0.881, 0.6144, 0.4026], ["In", 0.0008, 0.253, 0.3515], ["In", 0.2573, 0.007, 0.3482], ["In", 0.9895, 0.7385, 0.351], ["In", 0.2471, 0.4963, 0.3494], ["In", 0.4991, 0.2494, 0.3509], ["In", 0.7511, 0.0016, 0.3501], ["In", 0.5028, 0.753, 0.3468], ["In", 0.7551, 0.4966, 0.3534], ["P", 0.125, 0.125, 0.3058], ["P", 0.375, 0.375, 0.3058], ["P", 0.125, 0.625, 0.3058], ["P", 0.375, 0.875, 0.3058], ["P", 0.625, 0.125, 0.3058], ["P", 0.875, 0.375, 0.3058], ["P", 0.625, 0.625, 0.3058], ["P", 0.875, 0.875, 0.3058], ["In", 0.0, 0.0, 0.2621], ["In", 0.25, 0.25, 0.2621], ["In", 0.0, 0.5, 0.2621], ["In", 0.25, 0.75, 0.2621], ["In", 0.5, 0.0, 0.2621], ["In", 0.75, 0.25, 0.2621], ["In", 0.5, 0.5, 0.2621], ["In", 0.75, 0.75, 0.2621], ["P", 0.125, 0.375, 0.2184], ["P", 0.375, 0.125, 0.2184], ["P", 0.125, 0.875, 0.2184], ["P", 0.375, 0.625, 0.2184], ["P", 0.625, 0.375, 0.2184], ["P", 0.875, 0.125, 0.2184], ["P", 0.625, 0.875, 0.2184], ["P", 0.875, 0.625, 0.2184], ["In", 0.0, 0.25, 0.1747], ["In", 0.25, 0.0, 0.1747], ["In", 0.0, 0.75, 0.1747], ["In", 0.25, 0.5, 0.1747], ["In", 0.5, 0.25, 0.1747], ["In", 0.75, 0.0, 0.1747], ["In", 0.5, 0.75, 0.1747], ["In", 0.75, 0.5, 0.1747], ["P", 0.125, 0.125, 0.1311], ["P", 0.375, 0.375, 0.1311], ["P", 0.125, 0.625, 0.1311], ["P", 0.375, 0.875, 0.1311], ["P", 0.625, 0.125, 0.1311], ["P", 0.875, 0.375, 0.1311], ["P", 0.625, 0.625, 0.1311], ["P", 0.875, 0.875, 0.1311], ["In", 0.996, 0.0062, 0.0885], ["In", 0.244, 0.2539, 0.0866], ["In", 0.9941, 0.506, 0.0858], ["In", 0.2514, 0.7483, 0.088], ["In", 0.4992, 0.0039, 0.0886], ["In", 0.7447, 0.2529, 0.087], ["In", 0.4974, 0.4996, 0.0872], ["In", 0.7537, 0.746, 0.0878], ["P", 0.113, 0.3744, 0.0391], ["P", 0.3808, 0.1356, 0.0457], ["P", 0.1335, 0.888, 0.0485], ["P", 0.37, 0.621, 0.0411], ["P", 0.6243, 0.3822, 0.0416], ["P", 0.867, 0.1244, 0.0419], ["P", 0.621, 0.8709, 0.0459], ["P", 0.8907, 0.6485, 0.0409], ["In", 0.9623, 0.2696, 0.9967], ["In", 0.2809, 0.9856, 0.0046], ["In", 0.0278, 0.7969, 0.9927], ["In", 0.2141, 0.5288, 0.9997], ["In", 0.4904, 0.2659, 0.9979], ["In", 0.7653, 0.9694, 0.0036], ["In", 0.5032, 0.7474, 0.0006], ["In", 0.7527, 0.5239, 0.0048], ["Ga", 0.5961, 0.2815, 0.574], ["O", 0.8564, 0.9878, 0.7503], ["O", 0.3724, 0.1779, 0.6385], ["Ga", 0.5885, 0.9838, 0.6929], ["O", 0.1045, 0.3212, 0.7583], ["Ga", 0.894, 0.1604, 0.9097], ["Ga", 0.7664, 0.8624, 0.7609], ["Ga", 0.6053, 0.8113, 0.8416], ["Ga", 0.8082, 0.5929, 0.7749], ["O", 0.3683, 0.867, 0.4569], ["Ga", 0.5835, 0.456, 0.653], ["O", 0.6888, 0.5269, 0.6167], ["O", 0.4679, 0.1995, 0.8179], ["O", 0.5189, 0.9416, 0.8305], ["Ga", 0.1518, 0.2481, 0.7109], ["Ga", 0.3817, 0.8836, 0.8497], ["Ga", 0.0256, 0.4271, 0.5543], ["O", 0.5909, 0.125, 0.7142], ["O", 0.7616, 0.203, 0.9369], ["O", 0.6687, 0.9886, 0.6441], ["O", 0.5185, 0.5939, 0.9092], ["O", 0.0235, 0.545, 0.8898], ["O", 0.6669, 0.1565, 0.5937], ["O", 0.3138, 0.3617, 0.8108], ["Ga", 0.0493, 0.7233, 0.6261], ["Ga", 0.3727, 0.0328, 0.6316], ["Ga", 0.1473, 0.0325, 0.5062], ["O", 0.0668, 0.8611, 0.6052], ["O", 0.6914, 0.3796, 0.5475], ["Hf", 0.3687, 0.401, 0.5248], ["O", 0.798, 0.1224, 0.5091], ["Ga", 0.6546, 0.5281, 0.564], ["Ga", 0.9657, 0.9345, 0.5769], ["Ga", 0.2787, 0.6279, 0.7326], ["Ga", 0.2471, 0.5207, 0.5943], ["O", 0.8854, 0.5073, 0.5479], ["O", 0.51, 0.1268, 0.9605], ["O", 0.4216, 0.7517, 0.6099], ["Ga", 0.5759, 0.0898, 0.8329], ["O", 0.7849, 0.6776, 0.6768], ["O", 0.1004, 0.0345, 0.8838], ["O", 0.6496, 0.8489, 0.7191], ["O", 0.9113, 0.6693, 0.6053], ["O", 0.7076, 0.0949, 0.8085], ["O", 0.3387, 0.7224, 0.6926], ["O", 0.8902, 0.8362, 0.5421], ["O", 0.4939, 0.7631, 0.5232], ["O", 0.3583, 0.945, 0.8998], ["O", 0.0939, 0.1074, 0.7094], ["Ga", 0.5022, 0.6194, 0.5012], ["O", 0.4395, 0.9576, 0.6774], ["Ga", 0.6628, 0.6459, 0.9203], ["O", 0.2664, 0.9164, 0.6331], ["Ga", 0.9209, 0.7233, 0.7006], ["Ga", 0.4192, 0.106, 0.5352], ["Ga", 0.2733, 0.841, 0.9314], ["Ga", 0.8277, 0.3773, 0.5215], ["Hf", 0.8471, 0.3313, 0.6985], ["O", 0.9325, 0.2926, 0.5525], ["O", 0.6727, 0.9375, 0.5542], ["Hf", 0.0781, 0.4631, 0.6647], ["Ga", 0.8228, 0.5773, 0.6367], ["O", 0.2209, 0.3408, 0.6665], ["Ga", 0.6033, 0.0086, 0.5942], ["O", 0.1056, 0.8978, 0.4827], ["Ga", 0.2041, 0.8392, 0.777], ["O", 0.8569, 0.2566, 0.7555], ["O", 0.8832, 0.8721, 0.9694], ["O", 0.3693, 0.8464, 0.9761], ["Ga", 0.1285, 0.0608, 0.9343], ["O", 0.1883, 0.6716, 0.6076], ["Hf", 0.1087, 0.0372, 0.8272], ["O", 0.2046, 0.8994, 0.7249], ["O", 0.7142, 0.8009, 0.8057], ["Ga", 0.6414, 0.1076, 0.9306], ["O", 0.6752, 0.7834, 0.8919], ["Ga", 0.7761, 0.1054, 0.632], ["O", 0.6782, 0.3738, 0.6878], ["Ga", 0.6463, 0.7982, 0.5312], ["O", 0.6581, 0.5932, 0.7498], ["Ga", 0.4939, 0.4467, 0.9275], ["Ga", 0.3801, 0.8776, 0.5109], ["O", 0.6913, 0.8615, 0.4844], ["O", 0.214, 0.1568, 0.8142], ["O", 0.4156, 0.5054, 0.477], ["O", 0.8432, 0.5673, 0.8255], ["O", 0.1461, 0.9107, 0.9557], ["O", 0.0342, 0.3747, 0.8246], ["O", 0.4974, 0.0013, 0.5038], ["Ga", 0.3933, 0.2971, 0.8525], ["O", 0.8967, 0.4578, 0.6577], ["O", 0.3457, 0.5168, 0.6378], ["O", 0.5121, 0.5226, 0.5446], ["O", 0.238, 0.7216, 0.9007], ["O", 0.5272, 0.3676, 0.6112], ["Ga", 0.6845, 0.014, 0.5004], ["O", 0.3972, 0.5239, 0.7386], ["O", 0.2692, 0.0995, 0.955], ["O", 0.0067, 0.1549, 0.9496], ["Ga", 0.4142, 0.6526, 0.6498], ["O", 0.3103, 0.2682, 0.7319], ["O", 0.066, 0.9143, 0.7834], ["Ga", 0.3704, 0.3273, 0.629], ["O", 0.8589, 0.7296, 0.7507], ["Hf", 0.0286, 0.9696, 0.7277], ["Ga", 0.5658, 0.2733, 0.7078], ["Ga", 0.4018, 0.2737, 0.7747], ["Ga", 0.8845, 0.614, 0.8739], ["O", 0.9031, 0.8473, 0.4507], ["O", 0.8585, 0.0236, 0.8892], ["O", 0.392, 0.3766, 0.9623], ["Ga", 0.2798, 0.7963, 0.5943], ["O", 0.4593, 0.3656, 0.6796], ["O", 0.7215, 0.6658, 0.5461], ["O", 0.4527, 0.0191, 0.5837], ["O", 0.0296, 0.6397, 0.6729], ["O", 0.305, 0.371, 0.5807], ["Ga", 0.9794, 0.818, 0.4961], ["O", 0.531, 0.5175, 0.8186], ["Ga", 0.4017, 0.0929, 0.9198], ["O", 0.3993, 0.4369, 0.8814], ["Ga", 0.323, 0.4121, 0.7049], ["Ga", 0.1837, 0.6625, 0.517], ["O", 0.6448, 0.6531, 0.9749], ["O", 0.2902, 0.0232, 0.5263], ["Ga", 0.025, 0.3905, 0.8788], ["O", 0.5511, 0.1053, 0.8867], ["Ga", 0.1672, 0.3005, 0.8073], ["O", 0.8764, 0.0558, 0.5942], ["Ga", 0.8861, 0.6691, 0.5515], ["O", 0.2678, 0.5499, 0.5405], ["O", 0.9098, 0.7547, 0.8932], ["O", 0.3543, 0.2288, 0.898], ["O", 0.1054, 0.6534, 0.9719], ["O", 0.975, 0.8615, 0.6884], ["Hf", 0.8184, 0.8806, 0.9132], ["O", 0.2588, 0.916, 0.8203], ["O", 0.8257, 0.191, 0.6703], ["O", 0.7769, 0.5425, 0.9092], ["O", 0.6925, 0.9683, 0.9474], ["Ga", 0.906, 0.1412, 0.5469], ["O", 0.3029, 0.286, 0.4919], ["O", 0.0319, 0.0468, 0.5431], ["Ga", 0.2736, 0.3565, 0.9211], ["O", 0.8326, 0.3635, 0.4695], ["O", 0.0186, 0.3264, 0.6909], ["O", 0.083, 0.44, 0.5051], ["O", 0.8834, 0.4752, 0.7472], ["O", 0.8554, 0.3992, 0.975], ["O", 0.4777, 0.2489, 0.5398], ["O", 0.6236, 0.381, 0.9411], ["O", 0.5502, 0.6068, 0.6735], ["O", 0.1144, 0.1168, 0.4619], ["O", 0.5349, 0.3436, 0.7566], ["O", 0.2638, 0.7936, 0.5386], ["O", 0.4591, 0.7407, 0.8476], ["O", 0.639, 0.0963, 0.4558], ["O", 0.2358, 0.6931, 0.7772], ["Ga", 0.6507, 0.6891, 0.7051], ["Ga", 0.1375, 0.6168, 0.9189], ["Ga", 0.8393, 0.1188, 0.784], ["O", 0.6113, 0.6301, 0.461], ["Ga", 0.7755, 0.3743, 0.9277], ["Ga", 0.3056, 0.8729, 0.6854], ["O", 0.9724, 0.1191, 0.8109], ["O", 0.221, 0.4952, 0.9393], ["O", 0.1499, 0.314, 0.8929], ["O", 0.094, 0.4628, 0.6029], ["Ga", 0.5323, 0.5029, 0.7659], ["O", 0.1955, 0.5168, 0.7077], ["Ga", 0.4569, 0.5841, 0.8577], ["O", 0.0232, 0.68, 0.5201], ["O", 0.8931, 0.3161, 0.8936], ["O", 0.1723, 0.6439, 0.4631], ["Ga", 0.9606, 0.3659, 0.7759]]}, "definitions": "The barrier for holes is the channel's valence edge less the insulator's, and that for electrons is the insulator's conduction edge less the channel's. By our own rule, the glass's valence edge passes over one filled level for every 20 anions, which in oxides usually puts it 0.2 to 0.7 eV under the highest, and with nitrogen can put it further. Its conduction edge passes over up to as many empty levels that are spread over fewer than ten atoms.", "run_times": ["r²SCAN and HSE06 on the channel's crystal in our DFT code (8 atoms): 28 s on 16 vCPUs (AMD EPYC).", "melt, quench and vibrations of the glass with PET-MAD, 6 runs (120 atoms): 2,593 to 2,874 s each on 4 vCPUs (AMD EPYC).", "r²SCAN relaxation of the glass in our DFT code, 6 runs (120 atoms): 208 to 909 s each on 16 vCPUs (AMD EPYC, Intel Xeon).", "levels of the glass in our DFT code, once with HSE06 and twice with dielectric-dependent PBE0, 6 runs (120 atoms): 415 to 1,217 s each on 16 vCPUs (AMD EPYC, Intel Xeon).", "melt and quench of the insulator on the channel with PET-MAD, 10 runs (263 atoms): 613 to 1,457 s each on 16 vCPUs (AMD EPYC, Intel Xeon).", "r²SCAN relaxation of the stack in our DFT code, 10 runs (263 atoms): 248 to 883 s each on 16 vCPUs (AMD EPYC, Intel Xeon)."]}